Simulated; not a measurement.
{"formula": "PbF2", "space_group": "Pnma", "property": "relaxed structure and formation energy", "method": {"name": "r²SCAN", "program": "dft", "known_error": "On oxides and halides in our tests, it missed measured formation enthalpies by 0.07 eV per atom and volumes by 1% on average. Its competing phases and elements may have used any of our builds. Put on one zero, their energies agreed within 0.13 meV per atom in nine of ten, but about one magnetic run in fifty ended in another state."}, "notes": ["A learned potential took the relaxation's first steps, and DFT finished it. No distortion of lower symmetry was looked for, except any that an order of spins or orbitals brings, so the crystal may be unstable against one.", "The values with spin–orbit coupling rest on a further run, with no atom moved. All the others leave it out. In our tests on four compounds of Pb, formation energies lay 0.12 eV per atom below measured enthalpies on average without the coupling, and 0.03 below with it.", "The hull is built from a list of measured and predicted phases of these elements, in the same method. Most of those were relaxed by a learned potential and then loosely by DFT, which in a few left the potential's cell as it was.", "Without spin–orbit coupling, which lowers free atoms of Tl, Pb, Bi and Po, the cohesive energy is too high.", "A label such as F1 counts that element's sites, in the structure's order.", "The formation energy is relative to fcc Pb and F₂ molecules.", "Without spin–orbit coupling, the gap in r²SCAN of a halide of Tl or Pb is typically about 10% too narrow.", "With spin–orbit coupling a gap in r²SCAN is usually too narrow, so it needn't be nearer the real one than the gap without."], "structure": {"cell": {"a": 6.419, "b": 3.884, "c": 7.683}, "sites": [["Pb", "4c", 0.2445, 0.25, 0.1043], ["F", "4c", 0.0271, 0.25, 0.8482], ["F", "4c", 0.1406, 0.25, 0.4362]], "relaxed_in": "r²SCAN", "before_relaxation": {"source": "a measured one from the Crystallography Open Database", "space_group": "Pnma", "cell": {"a": 6.44, "b": 3.899, "c": 7.651}, "sites": [["Pb", "4c", 0.2473, 0.25, 0.1042], ["F", "4c", 0.0338, 0.25, 0.8457], ["F", "4c", 0.1377, 0.25, 0.4369]]}}, "values": {"formation_energy_eV_per_atom": -2.557, "energy_above_hull_meV_per_atom": 0, "cohesive_energy_eV_per_atom": 4.08, "band_gap_eV": 4.78, "gap_is_direct": false, "least_direct_gap_eV": 5.01, "density_g_per_cm3": 8.5, "volume_Å3_per_atom": 15.96, "magnetic_order": "none", "formation_energy_with_spin_orbit_eV_per_atom": -2.431, "band_gap_with_spin_orbit_eV": 4.39, "least_direct_gap_with_spin_orbit_eV": 4.63, "dimensions_of_bonding": 3, "is_polar": false, "nearest_neighbours_Å": {"Pb–F": 2.41}, "neighbours": {"Pb": "7 F at 2.41 to 2.64 Å [2 more F at 3.07 Å]", "F1": "3 Pb (1 at 2.41 and 2 at 2.64 Å)", "F2": "4 Pb (2 at 2.45, 1 at 2.56 and 1 at 2.64 Å)"}, "shortest_distances_of_other_pairs_Å": {"Pb–Pb": 3.88}, "lowest_mixture_of_other_formulas": [{"formula": "Pb3F7", "space_group": "P-1", "share_of_atoms": 0.606, "formation_energy_eV_per_atom": -2.471, "structure_is_by_analogy": true}, {"formula": "Pb5F8", "space_group": "Cm", "share_of_atoms": 0.394, "formation_energy_eV_per_atom": -2.193, "structure_is_from": "the Materials Project"}], "energy_above_that_mixture_meV_per_atom": -196}, "measured": ["Measured at an unlisted temperature: a = 6.440 Å, b = 3.899 Å and c = 7.651 Å (Boldrini and Loopstra, Acta Crystallographica 22, 744, 1967; COD 2310346). The relaxed volume is 0.3% smaller. In the measured cell, the relaxed fractional coordinates put every atom within 0.05 Å of its measured place.", "The measured enthalpy of formation is −2.339 eV per atom, at 298 K, taken here to be of the form with space group Pnma (quoted on the web site chemister.ru).", "The measured bulk modulus is 47 GPa, by x-ray diffraction under pressure, on a powder (Ehm et al., arXiv:cond-mat/0209082, 2002).", "The measured slope of the bulk modulus with pressure is 7.9, by x-ray diffraction under pressure, on a powder (Ehm et al., arXiv:cond-mat/0209082, 2002).", "The measured heat capacity is 24.67 J/(K·mol of atoms), at 298 K (quoted on the web site chemister.ru).", "The measured isotropic chemical shift of its F atoms is −39.1 ppm, relative to CFCl₃, as a mean over sites at −20.5 and −57.7 ppm, by magic-angle-spinning NMR (quoted by Sadoc et al., arXiv:1105.1645, 2011).", "The measured span of the chemical-shift tensor of its Pb atoms is 470 ppm, by NMR (quoted by Dmitrenko et al., Solid State Nuclear Magnetic Resonance, 2008).", "The measured activation energy for migration of its F atoms is 0.36 eV, for the motion of a vacancy (quoted by Varotsos, arXiv:1705.03747, 2017).", "A measured enthalpy of formation is usually for about 298 K, and from the elements in their standard states. It includes zero-point motion and the heat that the compound and its elements take up from 0 K, which a calculated formation energy leaves out.", "Measured on PbF2 (cubic, Fm-3m): band gap 5.0 eV.", "Measured on PbF2 (CaF2 type, Fm-3m): band gap 5.0 eV (approximate).", "Measured: cohesive energy 244.2 kcal/mol (PbCl2 type).", "Measured: density 8.24 g/cm³ (α, orthorhombic).", "Measured: density 8240 kg/m³, or 8.24 g/cm³ (orthorhombic, 298 K).", "Measured: formation enthalpy -677 kJ/mol (298.15 K, handbook compilation of thermochemical data).", "Measured: formation enthalpy -664 kJ/mol (orthorhombic).", "Measured: volume 16.01 Å³/atom (diffraction).", "Measured: volume 15.91 Å³/atom (diffraction)."], "notes_on_the_results": {"notes": ["Through its 7 F, Pb shares edges with 6 Pb, and corners with 6 Pb.", "Another structure of this formula, a measured one (COD 9014557) in space group Fm-3m, is level with the crystal, and its volume is about 8% larger.", "The relaxed crystal is itself among the listed phases, one from the Materials Project, and the Materials Project or the COD lists a sample in its space group.", "No moments survive from a start with parallel spins.", "The band gap is indirect, from a point near k = (0, 0.36, 0) to Γ. The least direct gap lies at Γ. Here k is in the reciprocal axes of the conventional cell."]}, "run_times": {"relaxation_and_ground_state": ["r²SCAN single point, 2 runs (12 atoms): 7 s (45 k-points) and 12 s (54 k-points, spin-polarised) on 4 vCPUs (AMD EPYC).", "r²SCAN relaxation (12 atoms, 54 k-points, 6 steps): 17 s on 4 vCPUs (AMD EPYC).", "r²SCAN relaxation (12 atoms, 200 k-points, 2 steps): 7 s on 16 vCPUs (AMD EPYC).", "r²SCAN single point with band energies, 3 runs (12 atoms, 54 k-points): from 7 s (bands at 7 k-points) to 19 s (bands at 88 k-points) on 4 vCPUs (AMD EPYC), summing to 37 s.", "r²SCAN+SOC single point with band energies, 2 runs (12 atoms, 45 k-points): 9 s (with a search for the band edges over many further k-points) and 19 s (bands at 13 k-points) on 16 vCPUs (AMD EPYC).", "Together these used 14 vCPU-minutes."]}}